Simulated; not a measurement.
{"film": "amorphous In₂O₃", "defect": "one added H", "method": "Plane-wave PAW DFT in VASP 6.6.1, with the potentials In_d, Ga_d_GW, Zn, O and H, at 450 eV, in a periodic amorphous cell of about 72 metal atoms, made self-consistent at the one k-point (¼, ¼, ¼). Each run begins with a rough one in PBEsol, which in a charged cell gives a BRMIX warning, as it starts from neutral atoms. Every run is a single point at a structure that r²SCAN relaxed in our DFT code, in a cell that a learned potential had quenched. A defect's structure is a minimum from a search about one site. It needn't be the lowest there, nor its charge the stable one. The cell has one defect for about 100 O, and a uniform background cancels any charge. Its O are matched to the perfect film's by the least movement, which also names any vacant site, and a distance from the defect is from the nearest of that site and its H. r²SCAN and LAK are meta-GGAs, and HSE06 is a screened hybrid. A shift is a core electron's binding energy, as XPS sees it, less its element's mean in the perfect cell. An initial-state shift has no hole, and is that of the depth of r²SCAN's 1s level, for the metals too. A shift with the hole comes from the cost in total energy of taking an electron from one atom's O 1s, In 3d, Ga 2p or Zn 2p shell and out of the cell, while the valence electrons relax, without spin, and the atoms and the other core electrons are held. That cost less the 1s level's depth is set against its mean over eight O, or two atoms of that metal, drawn at random from the perfect cell, and the difference is added to the initial-state shift. A defect's cell is aligned with the perfect one on the levels of the half of the atoms that lie furthest from the defect. The atoms described are any hydroxyl's O, the nearest metal to any H on metal and, where electrons are trapped, the nearby metal or pair of metals whose spheres gain most s electrons in r²SCAN. Beside an H, those must also match the metals that hold the electrons in our DFT code. If that leaves no O or no metal, the most changed one is added, which is that within 4 Å whose 1s level the defect moves most, up or down. In, Ga and Zn count as bonded to O within 2.65, 2.35 and 2.5 Å, and to H within 2.45, 2.2 and 2.25, and H to O within 1.3.", "film's_making": "The film is modelled by 7 cubic, periodic and stoichiometric cells of 180 atoms, with no surface and no hydrogen of their own. A learned potential cooled each from a melt, at 30 K/ps from 1,900 to 700 K, at no pressure. Most compositions were cooled more slowly, but those like this one then tend to crystallise. 5 more of this film's cells were dropped for beginning to crystallise. r²SCAN relaxed the cells to zero pressure, though a cube keeps a shear stress of about 1 GPa, and aged them: it put a vacancy (neutral, and +2) or a proton at each O, or a hydride beside each metal atom, relaxed, undid that and relaxed again, and kept any form that was over 0.04 eV lower with no O–O or metal–metal bond. A wider search can still find lower ones. A sputtered or ALD film isn't made so, and its structure may differ.", "known_errors": "An initial-state shift can have the wrong sign beside a defect: in our first 450 or so defects, r²SCAN's hole added 0.4 to 1.0 eV at a hydroxyl, and took 0.3 to 1.0 eV from a metal with trapped electrons, 0.2 ± 0.1 from a hydride's metal and 0.1 ± 0.2 from an O beside a vacancy. Beside a charged defect that was alone, with no free carriers, the shifts would be roughly 0.2 eV higher for each positive charge and lower for each negative one, which can be 100% of them, and that isn't added. The few drawn atoms leave the zero of the shifts with a hole unsure by about 0.04 eV, or 8% of a shift of 0.5 eV. In five defects' cells, a cutoff of 600 eV or four k-points moved r²SCAN's shifts by at most 0.01 eV, or 2% of their mean size. Between gases, such shifts were within about 5% of those of PySCF with all electrons, though each metal had only two or three gases. No larger cell was tried, and no second code has repeated a film.", "lab_check": "Against hydroxyls' measured O 1s shifts in eight crystalline hydroxides and oxyhydroxides, r²SCAN's were 14% (0.16 eV) off on average, mostly too small, which passes our bar of 25%. LAK's and HSE06's were 12% off. In amorphous InGaZnO₄, ZnGa₂O₄ and ZnAl₂O₄, seven separations of O 1s from a metal's line, less the same in that metal's own oxide, were 92% (0.23 eV) off in r²SCAN, which misses that bar, though the sources themselves scatter by 0.1 to 0.3 eV. The shifts of metal–metal bonds in GaSe and InSe had the right sign and were 33% too small, but are too few for a test. No shift at a vacancy or a hydride was checked.", "series": "XPS shifts: added H atoms in amorphous In₂O₃", "cell": {"name": "cell 2, site 78", "atoms_with_no_defect": "In72 O108", "side_Å": 13.55, "film's_density_g/cm³": 6.77}, "charge": "−1", "hydrogen_is": "H on metal", "atoms_within_4_Å_of_the_defect_or_described_below,_by_their_numbers_in_this_cell,_xyz_in_Å": "H 180: 0.00 0.00 0.00; In 35: 1.43 -0.93 -0.83; In 64: 0.33 1.38 1.26; O 78: -2.31 -0.63 0.36; O 167: -0.74 2.31 -0.31; O 131: 0.50 -2.37 0.48; In 28: -2.19 0.97 -0.95; O 124: 2.39 0.81 0.57; In 23: -1.11 -1.70 1.69; O 106: -0.13 -0.03 2.78; O 112: 1.74 0.67 -2.17; O 94: -1.16 0.31 -2.73; O 153: 0.64 -2.28 -2.29; In 18: 3.11 1.80 -1.20; In 68: -0.39 -3.70 -0.93; In 33: 0.51 1.29 -3.65; O 129: 0.75 3.08 2.30; O 151: 3.43 -1.54 -1.29", "about_this_form": ["A wider search in r²SCAN has since found a lower form at this site and charge.", "This form came from a search for H on metal, which usually isn't the lowest at this charge: in r²SCAN a hydroxyl beside a metal–metal bond is often lower."], "atoms": [{"line": "O 1s of atom 124", "is": "the most changed O within 4 Å", "neighbours_(and_how_many_O_each_metal_has)": "In at 2.12 Å (5 O), In at 2.15 Å (5 O), In at 2.24 Å (4 O), In at 2.43 Å (5 O)", "from_the_defect_Å": 2.59, "in_the_perfect_film": "In at 2.15 Å (4 O), In at 2.22 Å (5 O), In at 2.28 Å (5 O), In at 2.34 Å (5 O)", "moved_from_there_Å": 0.29, "initial-state_shift_in_r²SCAN_eV": 0.09, "of_which_the_change_from_the_perfect_film_eV": -0.36, "shift_with_the_hole_eV": {"r²SCAN": -0.02, "LAK": -0.02, "HSE06": -0.03}}, {"line": "In 3d of atom 35", "is": "the nearest metal to an H on metal", "neighbours": "O at 2.11, 2.14, 2.14, 2.16 and 2.43 Å; H at 1.89 Å; nearest metal In at 3.23 Å", "from_the_defect_Å": 1.89, "in_the_perfect_film": "O at 2.05, 2.06, 2.11, 2.13 and 2.34 Å; nearest metal In at 3.17 Å", "moved_from_there_Å": 0.1, "initial-state_shift_in_r²SCAN_eV": -0.1, "of_which_the_change_from_the_perfect_film_eV": -0.11, "shift_with_the_hole_eV": {"r²SCAN": -0.28, "LAK": -0.3, "HSE06": -0.29}}], "other_atoms_within_4_Å": {"columns": "the atom (and its neighbours), its distance from the defect in Å, its initial-state shift in r²SCAN, and the change in that from the perfect film, in eV", "rows": ["In 64 (4 O and 1 H, was 5 O) 1.90 0.00 -0.27", "O 78 (In3) 2.42 -0.48 0.02", "O 167 (In3) 2.44 -0.31 -0.35", "O 131 (In4, was In3) 2.47 -0.38 -0.13", "In 28 (5 O) 2.58 -0.25 0.08", "In 23 (6 O) 2.64 -0.31 0.10", "O 106 (In4) 2.78 -0.01 -0.24", "O 112 (In3) 2.86 -0.35 -0.25", "O 94 (In4) 2.99 0.12 0.04", "O 153 (In4) 3.30 -0.23 0.01", "In 18 (5 O) 3.79 0.14 -0.24", "In 68 (6 O) 3.84 -0.15 -0.03", "In 33 (6 O) 3.90 -0.36 -0.01", "O 129 (In3) 3.92 -0.26 -0.12", "O 151 (In3) 3.97 0.14 0.00"]}, "initial-state_shifts_in_r²SCAN_of_the_cell's_108_O": {"mean_change_from_the_perfect_film_of_the_10_within_4_Å_eV": -0.14, "greatest_eV": {"here": 0.9, "at_the_same_sites_in_the_perfect_film": 0.89}, "number_over_+0.8_eV": {"here": 1, "at_the_same_sites_in_the_perfect_film": 2}}, "rough_addition_to_the_shifts_beside_the_defect_if_it_were_alone,_with_no_background_or_free_carriers,_as_a_point_charge_in_the_film's_calculated_static_permittivity_eV": -0.15, "mean_seconds_for_one_hole_on_16_vCPUs,_with_the_last_two_starting_from_r²SCAN's_orbitals": {"the start in PBEsol": 256, "r²SCAN": 348, "LAK": 499, "HSE06": 2048}, "run_times": ["r²SCAN ground state, with core levels and field gradients, in VASP, 2 runs (180 to 181 atoms): 587 to 713 s each on 16 vCPUs (AMD EPYC).", "single points with a core hole in r²SCAN, then LAK, then HSE06, in VASP, 2 runs (181 atoms): 2,852 to 3,453 s each on 16 vCPUs (AMD EPYC, Intel Xeon).", "LAK ground state, with core levels and field gradients, in VASP (181 atoms): 880 s on 16 vCPUs (AMD EPYC).", "HSE06 ground state, with core levels and field gradients, in VASP (181 atoms): 2,256 s on 16 vCPUs (AMD EPYC)."]}